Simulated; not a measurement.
{"formula": "Mg2PdAg", "space_group": "P4/mmm", "property": "relaxed structure and formation energy", "method": {"name": "r²SCAN", "program": "dft", "known_error": "On alloys and other crystals with few anions or none in our tests, it missed measured formation enthalpies by 0.05 eV per atom and volumes by 1.5% on average. Its competing phases and elements may have used any of our builds. Put on one zero, their energies agreed within 0.13 meV per atom in nine of ten, but about one magnetic run in fifty ended in another state."}, "notes": ["A learned potential took the relaxation's first steps, and DFT finished it. No distortion of lower symmetry was looked for, except any that an order of spins or orbitals brings, so the crystal may be unstable against one.", "The hull is built from a list of measured and predicted phases of these elements, in the same method. Most of those were relaxed by a learned potential and then loosely by DFT, which in a few left the potential's cell as it was.", "In our tests the cohesive energies of 22 transition metals missed by 0.4 eV per atom on average, and a compound carries its elements' errors in proportion.", "The states at the Fermi level are averaged over about 0.1 eV.", "The formation energy is relative to hcp Mg, fcc Pd (ferromagnetic in r²SCAN, unlike the real metal; the moments lower that metal by about 10 meV per Pd atom) and fcc Ag."], "values": {"formation_energy_eV_per_atom": -0.453, "energy_above_hull_meV_per_atom": 12, "cohesive_energy_eV_per_atom": 3.05, "band_gap_eV": 0.0, "states_at_fermi_level_per_eV_per_atom": 0.34, "unenhanced_sommerfeld_coefficient_mJ_per_K2_per_mol_of_atoms": 0.81, "density_g_per_cm3": 6.49, "volume_Å3_per_atom": 16.81, "magnetic_order": "none", "dimensions_of_bonding": 3, "is_polar": false, "nearest_neighbours_Å": {"Mg–Ag": 2.8, "Mg–Pd": 2.8}, "neighbours": {"Mg": "4 Pd at 2.80 Å, 4 Ag at 2.80 Å and 6 Mg (4 at 3.21 and 2 at 3.26 Å)", "Pd": "8 Mg at 2.80 Å, 4 Ag at 3.21 Å and 2 Pd at 3.26 Å", "Ag": "8 Mg at 2.80 Å, 4 Pd at 3.21 Å and 2 Ag at 3.26 Å"}, "lowest_mixture_of_other_formulas": [{"formula": "Mg3PdAg2", "space_group": "P4/mmm", "share_of_atoms": 0.643, "formation_energy_eV_per_atom": -0.381, "structure_is_from": "Alexandria"}, {"formula": "Mg5Pd4Ag", "space_group": "P4/mmm", "share_of_atoms": 0.357, "formation_energy_eV_per_atom": -0.617, "structure_is_from": "Alexandria"}], "energy_above_that_mixture_meV_per_atom": 12}, "structure": {"cell": {"a": 4.542, "c": 3.259}, "sites": [["Mg", "2e", 0, 0.5, 0.5], ["Pd", "1a", 0, 0, 0], ["Ag", "1c", 0.5, 0.5, 0]], "relaxed_in": "r²SCAN", "before_relaxation": {"source": "a calculated one from the Open Quantum Materials Database", "space_group": "P4/mmm", "cell": {"a": 4.632, "c": 3.168}, "sites": [["Mg", "2e", 0, 0.5, 0.5], ["Pd", "1a", 0, 0, 0], ["Ag", "1c", 0.5, 0.5, 0]]}}, "notes_on_the_results": {"notes": ["Another structure of this formula, one from the Materials Project in space group P4/mmm too but with its atoms arranged differently, lies 12 meV per atom below the crystal. That structure has a formation energy of −0.465 eV per atom and 16.9 Å³ per atom, and is listed with 4 atoms in its primitive cell. On its own mesh of k-points, that structure's gap is zero in r²SCAN.", "No lower state came from starting with parallel or opposed spins."]}, "run_times": {"relaxation_and_ground_state": ["The learned potential PET-MAD, first guess at the structure, which DFT may not use (4 atoms): 12 s on 4 vCPUs (Intel Xeon).", "r²SCAN single point, 10 runs: from 6 s (4 atoms, 448 k-points, light settings) to 21 s (8 atoms, 224 k-points, spin-polarised, light settings) on 4 vCPUs (Intel Xeon), summing to 2.1 min.", "r²SCAN relaxation (4 atoms, 512 k-points, 4 steps): 12 s on 4 vCPUs (Intel Xeon).", "r²SCAN relaxation (4 atoms, 3,146 k-points, 6 steps): 11 s on 16 vCPUs (Intel Xeon).", "r²SCAN single point with band energies (4 atoms, 648 k-points, bands at 273 k-points): 9 s on 4 vCPUs (Intel Xeon).", "Together these used 14 vCPU-minutes."]}}